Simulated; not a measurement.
{"formula": "La2Pt4Sb3As", "space_group": "P-4m2", "property": "Mössbauer parameters", "of": {"nucleus": "121Sb"}, "method": {"name": "r²SCAN", "program": "dft", "known_error": "In our tests its isomer shifts missed 16 measured ones by 0.5 mm/s on average, and its quadrupole couplings missed 83 measured ones of various elements, three of them Sb's, by 10% in the median."}, "notes": ["The parameters are for atoms at rest. Velocities are for the γ ray of 37.13 keV. The coupling is eQVzz, for the ground level's tabulated quadrupole moment Q of −543 mb (Stone, IAEA, INDC(NDS)-0833, 2021). A site's number counts its element's sites in the structure's order.", "The isomer shift is against InSb, from the density at the nucleus by a straight line that is fitted to the measured shifts of 16 sites. In our tests that line put InSb itself at +0.47 mm/s, and not at zero. How well it ranks similar crystals hasn't been tested.", "Spin–orbit coupling is left out, which can move the gradients at and beside Pt and Sb. In our tests it moved some heavy elements' by next to nothing, and Bi's in Bi₂Se₃ by over half.", "Where the asymmetry is near 1, the signs and Vzz's axis say little."], "caution": "Some of these results are doubtful; see the notes after them.", "values": {"sites": {"Sb1": {"isomer_shift_mm_per_s": 0.6, "quadrupole_coupling_mm_per_s": 4.52, "Vzz_1e21_V_per_m2": -10.3, "asymmetry": 0, "Vzz_axis": "along c"}, "Sb2": {"isomer_shift_mm_per_s": 1.98, "quadrupole_coupling_mm_per_s": -0.13, "Vzz_1e21_V_per_m2": 0.3, "asymmetry": 0.89, "Vzz_axis": "at right angles to c"}}, "mean_isomer_shift_mm_per_s": 1.52}, "structure": {"cell": {"a": 4.68, "c": 10.164}, "sites": [["La", "2g", 0, 0.5, 0.2487], ["Pt", "1a", 0, 0, 0], ["Pt", "1b", 0.5, 0.5, 0], ["Pt", "2g", 0, 0.5, 0.6138], ["Sb", "1c", 0.5, 0.5, 0.5], ["Sb", "2g", 0, 0.5, 0.8706], ["As", "1d", 0, 0, 0.5]], "relaxed_in": "r²SCAN", "starting_structure": "a calculated one from the Alexandria database"}, "ground_state": {"method": "r²SCAN", "program": "dft", "energy_above_hull_meV_per_atom": 54, "magnetic_order": "none"}, "notes_on_the_results": {"notes": ["At Sb2, a coarser mesh of k-points changes the quadrupole coupling by 0.01 mm/s.", "By Löwdin's projections, Sb1's valence shell holds 1.60 s and 3.40 p electrons, of which the p orbital along the axis of Vzz holds 1.23 electrons, and the two across it 1.09 each on average; Sb2's valence shell holds 1.56 s and 3.52 p electrons, of which the p orbital along the axis of Vzz holds 1.18 electrons, and the two across it 1.17 each on average. These counts move charge from anions to cations, so they compare only between sites with like neighbours, and to about 0.03 electron. In our tests an imbalance of under 0.2 electron followed the gradient poorly. In a few test crystals an s electron was worth about −19 mm/s of shift, and a p electron +1."]}, "run_times": {"this_property": ["r²SCAN single point with electric field gradients, 2 runs (10 atoms): 15 s (968 k-points) and 60 s (1,800 k-points) on 16 vCPUs.", "r²SCAN single point (10 atoms, 384 k-points): 61 s on 4 vCPUs (Intel Xeon).", "Together these used 24 vCPU-minutes."]}}